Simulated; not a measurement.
{"formula": "Ca7Ni4Sn13", "space_group": "P4/m", "property": "orbital make-up of the electronic states", "method": {"name": "r²SCAN, with Löwdin's projections of the states", "program": "our DFT code", "known_error": "In our tests on 61 crystals, our DFT code and VASP agreed within 0.05 eV on a centre and 1 point on a share nine times in ten, but another choice of orbitals often changes a share by 10 to 60% of itself, and typically moves a centre by 0.1 eV, or by 0.3 for an early metal's d and 0.7 for a metal's p."}, "notes": ["Our DFT code projects the states on free atoms' orbitals, made orthogonal by Löwdin's method, and our own script averages over energy, so counts and shares are approximate.", "A shell's centre is the mean energy of the middle 80% of its filled states, over all its element's atoms, and its marks are the means around their 10% and 90% points. Its count includes its share of the bonds, so a formally empty shell has one too.", "Energies are from the Fermi level, and states are counted down to −12 eV, or −17 for Sn 5s and Sn 5p. A shell may have gaps between its marks, so its centre is a mean and needn't be a level. Weight in a distant band can pull a mark far out, and the centre too.", "Densities of states are of both spins, and are converged to about 5%, except beside narrow peaks and in dips. Those at the Fermi level are averaged over about 0.1 eV, so beside a steep edge they take in its tail.", "The rest of the states lies in shells that aren't named, such as most elements' outer s, or in no orbital, as between the atoms. Most metals' empty p shells aren't projected on, so their neighbours' counts and shares take in part of that weight.", "The empty d shell of Ca is projected on for the shares, and not for the counts.", "The d shell of Ca is wide enough to take in part of the neighbours' states, so its weight at the Fermi level can be too high.", "These states are calculated without spin–orbit coupling, which would split Sn 5p."], "structure": {"cell": {"a": 11.209, "c": 4.586}, "sites": [["Ca", "1a", 0, 0, 0], ["Ca", "2f", 0, 0.5, 0.5], ["Ca", "4k", 0.3299, 0.3386, 0.5], ["Ni", "4j", 0.1194, 0.7255, 0], ["Sn", "1c", 0.5, 0.5, 0], ["Sn", "4j", 0.1104, 0.2844, 0], ["Sn", "4j", 0.2134, 0.5192, 0], ["Sn", "4k", 0.076, 0.8091, 0.5]], "relaxed_in": "r²SCAN", "starting_structure": "a measured one from the Crystallography Open Database"}, "values": {"filled_shells": {"Ni 3d": {"electrons_per_atom": 9.0, "centre_eV": -1.95, "lower_mark_eV": -3.0, "upper_mark_eV": -1.0}, "Sn 5s": {"electrons_per_atom": 1.6, "centre_eV": -7.34, "lower_mark_eV": -9.5, "upper_mark_eV": -3.1}, "Sn 5p": {"electrons_per_atom": 3.1, "centre_eV": -2.6, "lower_mark_eV": -6.3, "upper_mark_eV": -0.6}}, "states_at_the_fermi_level_per_eV_per_atom": 0.42, "mean_states_per_eV_per_atom_in_ranges_from_the_fermi_level": {"−1.5 to 0 eV": 0.67, "−0.3 to 0 eV": 0.5, "0 to 0.3 eV": 0.33, "0 to 1.5 eV": 0.35}, "shares_at_the_fermi_level_percent": {"Sn 5p": 48, "Ca 3d": 21, "Ni 3d": 19, "Sn 5s": 7, "the rest": 5}, "states_at_the_fermi_level_per_eV_per_atom_of_its_element": {"Ca 3d": 0.3, "Ni 3d": 0.48, "Sn 5s": 0.053, "Sn 5p": 0.38}}, "ground_state": {"method": "r²SCAN", "program": "our DFT code", "energy_above_hull_meV_per_atom": 1, "magnetic_order": "none"}, "notes_on_the_results": {"notes": ["Within 1.5 eV of the Fermi level the density of states, per eV and atom and averaged over about 0.1 eV, is highest (1.06) at −1.45 eV. Within 1.5 eV of the Fermi level it is lowest (0.23) at +0.90 eV."]}, "run_times": {"this_property": ["Our DFT code, r²SCAN single point with density of states, 2 runs (24 atoms, 128 k-points, 504-point k-mesh for the density of states): 98 s to 1.8 min each on 16 vCPUs (AMD EPYC).", "Of these, the runs added for the analysis of the shells (methods run: r²SCAN) used 29 vCPU-minutes.", "Of these, the runs added for the analysis of the Fermi level (methods run: r²SCAN) used 26 vCPU-minutes.", "A calculation may also rest on runs that weren't added for it."]}}